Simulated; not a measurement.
{"formula": "Ti2C", "space_group": "P-3m1", "property": "optical response and colour of a metal", "method": {"name": "r²SCAN", "program": "dft", "known_error": "In our tests on 21 metals, its reflectance near 633 nm missed the measured one by 4 percentage points in the median, but by 19 to 28 in copper, TiN and AuAl₂, and in an earlier test by 38 in VN."}, "notes": ["The spectrum is that of independent particles, without local fields or spin–orbit coupling. The free electrons' damping isn't calculated, but taken as 0.1 eV. The transitions between bands are smeared by 0.1 eV, and their lifetimes, which would smooth peaks and dips, are left out.", "A reflectance is a flat surface's at normal incidence, and the colour is that of its mirror reflection in daylight. They and ε are means over polarisations. The film is free-standing and has that mean ε, and the sunlight is AM1.5G. The sphere is far smaller than the wavelength, and a value for a range is a mean over photon energy. The dip is the lowest clear local minimum from 390 to 750 nm, and its place is only rough.", "The lowest plasmon is taken as the first energy at which ε₁ rises through zero with an ε₂ under 2, or under 5 if that zero is sharp. The strongest peak of energy loss can lie far higher. Over 8 eV ε₁ often grazes zero, so the plasmon can be many eV wide, and another zero could have counted. Its energy hasn't been tested against measurement."], "caution": "The crystal's structure or ground state is in some doubt; see the notes after the results.", "structure": {"cell": {"a": 3.059, "c": 4.915}, "sites": [["Ti", "2d", "1/3", "2/3", 0.2359], ["C", "1a", 0, 0, 0]], "relaxed_in": "r²SCAN", "starting_structure": "a calculated one from the Alexandria database"}, "values": {"unscreened_plasma_energy_of_free_electrons_eV": 3.51, "least_unscreened_plasma_energy_over_polarisations_eV": 2.69, "polarisation_of_plasmon_and_onset": "across c", "lowest_plasmon_eV": 16.49, "interband_onset_eV": null, "reflectance_percent": {"450 nm": 42, "550 nm": 37, "633 nm": 37, "650 nm": 39}, "permittivity_at_633_nm": {"ε1": 3.9, "ε2": 10}, "dip_in_reflectance": {"wavelength_nm": 600, "reflectance_percent": 37}, "interband_ε2": {"0.5 eV": 30, "0.75 eV": 32, "1 eV": 28, "1.25 eV": 15, "1.5 eV": 18, "2 eV": 10, "3 eV": 14, "5 eV": 7.4}, "colour_CIELAB": {"L*": 68, "a*": 2, "b*": -5, "C*": 5}, "sunlight_absorbed_by_an_opaque_piece_percent": 52, "daylight_through_a_10_nm_film_percent": 38, "width_of_hyperbolic_range_eV": 0.0, "absorption_of_a_small_sphere_in_water_um2_per_um3": {"400 to 700 nm": 13, "700 to 1350 nm": 7.4}, "mean_interband_ε2_from_800_to_2500_nm": 24}, "ground_state": {"method": "r²SCAN", "program": "dft", "energy_above_hull_meV_per_atom": 53, "magnetic_order": "none"}, "notes_on_the_results": {"notes": ["The free electrons' plasma energy is 3.51 eV (3.9 across c and 2.7 along c). The plasmon is given for light polarised across c, where the crystal conducts best. That polarisation's ε₁ first rises through zero at 0.66 eV, but with an ε₂ of 32 that is too damped to count as a plasmon. The lowest zero that is sharp, or has little loss, is the plasmon at 16.49 eV.", "Up to 8 eV, the mean ε₂ of the transitions between bands has local peaks of 15 at 4.1 eV, 9.6 at 6.2 eV and 6.1 at 7.6 eV. For light polarised across c, the ε₂ of the transitions between bands is already over 1 at 0.3 eV, the lowest energy that is looked at, so no onset is given. A clear window, in which it stays under 1 just above the plasmon, is looked for only where the plasmon lies under 5 eV.", "At 633 nm, depending on the polarisation, it reflects 37% across c and 39% along c, a contrast of 3 points by the unrounded values.", "Between 0.5 and 5 eV, a small sphere of it in water absorbs with its most prominent peak at 1.87 eV, where its cross-section for each volume is 14 μm² per μm³ and ε is 2.3 + 11i for the polarisation that absorbs most. By 5 eV that cross-section has risen further, to 69. The sphere's plasmon needs ε₁ near −3.5 and a small ε₂.", "From 5.17 eV to 5.55 eV, ε₁ is negative for one polarisation and positive for another, and that is the widest of several such stretches. But to count as hyperbolic it has to be larger in size than ε₂ in both, and no such range is 0.05 eV wide. Within that stretch it comes nearest at 5.31 eV, where ε is −1.4 + 7.0i across c and 1.5 + 7.4i along c.", "The remaining notes are on the crystal's structure and ground state.", "Another structure of this formula, one from the Materials Project in space group Fd-3m, lies 47 meV per atom below the crystal."]}, "run_times": {"this_property": ["r²SCAN single point with independent-particle optics (3 atoms, 1,728 k-points, 39 bands, k·p interpolation between the k-points): 22 s on 4 vCPUs (AMD EPYC)."]}}